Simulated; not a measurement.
{"formula": "Mg4Pd2AgAu", "space_group": "R-3m", "property": "electric field gradients and quadrupole couplings", "method": {"name": "r²SCAN", "program": "dft", "known_error": "In our tests on 74 crystals, 83 quadrupole couplings of various elements lay typically 10% from the measured ones, and within 25% four times in five, though small ones can be far off."}, "notes": ["Spin–orbit coupling is left out, which can move the gradients at and beside Au. In our tests it moved some heavy elements' by next to nothing, and Bi's in Bi₂Se₃ by over half."], "caution": "Some of these results are doubtful; see the notes after them.", "values": {"sites": null}, "structure": {"cell": {"a": 4.552, "c": 22.31}, "sites": [["Mg", "6c", 0, 0, 0.1263], ["Mg", "6c", 0, 0, 0.3762], ["Pd", "6c", 0, 0, 0.2517], ["Ag", "3a", 0, 0, 0], ["Au", "3b", 0, 0, 0.5]], "relaxed_in": "r²SCAN", "starting_structure": "a calculated one from the Alexandria database"}, "ground_state": {"method": "r²SCAN", "program": "dft", "energy_above_hull_meV_per_atom": 12, "magnetic_order": "none"}, "notes_on_the_results": {"notes": ["The gradients are for atoms at rest. Vzz is the tensor's principal value of largest size, in 10²¹ V/m², and η its asymmetry. C_Q is the size of eQVzz/h, for ¹⁹⁷Au, which has spin 3/2 and Q = +547 mb (Stone, IAEA, INDC(NDS)-0833, 2021). A site's number counts its element's sites in the structure's order. None is given as a value, since a gradient at Au didn't settle.", "The gradient at Au didn't settle, since its Vzz of about −0.20 changes by 0.05 on a coarser mesh of k-points.", "Vzz at other sites: Mg1 +0.23, Mg2 −0.22, Pd −0.07, Ag +0.27.", "At another element's site that isn't called unsure, a coarser mesh of k-points may change the gradient by up to a quarter, or by 0.04 × 10²¹ V/m² where it is small."]}, "run_times": {"this_property": ["r²SCAN single point with electric field gradients (8 atoms, 2,916 k-points, 800 eV cutoff): 32 s on 16 vCPUs (AMD EPYC).", "r²SCAN single point with electric field gradients (8 atoms, 1,372 k-points, 800 eV cutoff): 51 s on 4 vCPUs (AMD EPYC).", "Together these used 12 vCPU-minutes."]}}